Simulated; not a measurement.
{"material": "P6₃/mmc Ta₃AlC₂(0001) on Cmcm NbB(010)", "family": "joints between two conductors", "design": {"substrate": "NbB", "film": "Ta3AlC2", "fit": 1}, "method": "One abrupt interface between two stoichiometric slabs in vacuum, at 0 K, with the film strained to the substrate. Indices are on the axes of each space group's standard setting. Each crystal was relaxed beforehand in r²SCAN+rVV10 in VASP. The learned potential PET-MAD ranked its faces and endings, and with D3 chose the arrangement, and but for magnetic metals and some other magnets set the film's thinning and inner displacements and each slab's far face, which DFT holds as they are. r²SCAN+rVV10 in our DFT code (PAW, 480 eV, dipole correction) relaxed up to 6 Å on each side of the interface, and the same atoms of each slab alone, for up to three pairs of endings. The values are those of the pair with the highest work of separation less the cost of its two cuts, which is the potential's less what the bare slabs gain in DFT.", "check_against_measurements": {"summary": "The works were compared with published values for 30 pairs. The 6 pairs of solid elements, whose values rest on estimated surface energies, were 0.27 J/m² off (root mean square), but the 24 of a metal on a carbide, nitride or boride, mostly measured as liquid drops and then raised by 28% (the median by which the solid metals' calculated surface energies exceed their liquids' measured surface tensions), were 1.3 J/m² too high on average, and their differences hardly beat predicting none (1.15 against 1.26 J/m²). The work functions of 41 faces, nearly all of elements, were 0.31 eV off, and 0.11 eV too low on average. Works between other compounds, and the distance, are unchecked. About a fifth of the library was added after this comparison: most of its magnets, ordered alloys and semimetals, every crystal of over 24 atoms, and those with Pr, Nd or a noble gas.", "properties": {"work of separation": {"bar": "missed, with an error in a change of 1.18 J/m², against a bar of 0.45 and 1.44 for predicting no change", "least_change_taken_as_resolved": "1.45 J/m²"}, "contact potential": {"bar": "missed, with an error in a change of 0.41 eV, against a bar of 0.30 and 0.82 for predicting no change", "least_change_taken_as_resolved": "0.45 eV"}}}, "warnings": ["Nothing tests how far the two crystals would react in time, or whether this interface could be grown. Other faces, endings or oxygen contents can give very different values."], "substrate": {"formula": "NbB", "space_group": "Cmcm", "lattice_lengths_A": [3.292, 8.725, 3.164], "face": "(010)", "cells_in_the_ending": 1, "outer_planes_before_relaxing": "Nb, B at 0.8 Å, B at 1.8 Å, Nb at 2.5 Å", "on_the_relaxed_bare_face": "each element's outermost atom lies at a depth of 0.0 Å for Nb and 0.8 Å for B", "bare_work_function_eV": 4.08}, "film": {"formula": "Ta3AlC2", "space_group": "P6_3/mmc", "lattice_lengths_A": [3.081, 3.081, 19.154], "face": "(0001)", "cells_in_the_ending": 1, "outer_planes_before_relaxing": "Ta, C at 1.3 Å, Ta at 2.6 Å", "on_the_relaxed_bare_face": "each element's outermost atom lies at a depth of 0.0 Å for Ta, 1.1 Å for C and 7.1 Å for Al", "note": "The lattice lengths are the unstrained crystal's, and the bare levels the strained film's.", "bare_work_function_eV": 5.04}, "fit": "6 cells of Ta₃AlC₂(0001) on 5 of NbB(010), with [11-20] along [001], in 52.1 Å² and 132 atoms; the film is strained by +2.8% and +2.7% in the plane and −2.5% along its normal", "values": {"work_of_separation_J_per_m2": 4.73, "shortest_distance_across_A": 2.7, "contact_potential_eV": 0.96}, "standard_errors": {}, "definitions": {"work_of_separation_J_per_m2": "The energy to part the interface into two relaxed slabs, with the film still strained.", "shortest_distance_across_A": "The shortest distance between an atom of the substrate and one of the film.", "contact_potential_eV": "The film's work function less the substrate's, on the bare faces that join."}, "search": ["the learned potential PET-MAD, with D3's dispersion, relaxed 32 placings of 2 pairs of endings, and has a work of separation of 5.06 J/m² for this one", "NbB ends, before relaxing and in one cell of its face, in Nb, B at 0.8 Å, B at 1.8 Å, Nb at 2.5 Å", "Ta₃AlC₂ ends, before relaxing and in one cell of its face, in Ta, C at 1.3 Å, Ta at 2.6 Å"], "other_endings": ["in the same DFT with Ta₃AlC₂ ending in Al, Ta at 2.2 Å, which ranks 0.46 J/m² behind: contact potential +0.17 eV and work of separation 4.28 J/m², with a bare work function of 4.25 eV for Ta₃AlC₂ and Al–Nb nearest across (its joined cell's furthest atom, of Al, moved 1.82 Å; less sure, for a rearranged joined cell)"], "bonding": "shortest distance across 2.70 Å (Ta–Nb, the film's atom first); contacts within 1.17 times their covalent radii and 0.7 Å of both atoms' shortest: Ta–Nb 23.0 per nm² at 2.70–3.50 Å", "structure": {"cell_A": [[3.164, 0.0, 0.0], [0.0, 16.461, 0.0], [0.0, 0.0, 43.2]], "symbols": "Nb B B Nb Nb B B Nb Nb B B Nb Nb B B Nb Nb B B Nb Nb B B Nb Nb B B Nb Nb B B Nb Nb B B Nb Nb B B Nb Nb B B Nb Nb B B Nb Nb B B Nb Nb B B Nb Nb B B Nb Al Ta C Ta C Ta Al Ta C Ta C Ta Al Ta C Ta C Ta Al Ta C Ta C Ta Al Ta C Ta C Ta Al Ta C Ta C Ta Al Ta C Ta C Ta Al Ta C Ta C Ta Al Ta C Ta C Ta Al Ta C Ta C Ta Al Ta C Ta C Ta Al Ta C Ta C Ta", "substrate_atoms": 60, "positions_from_the_learned_potential_A": [[0.79, 16.46, 6.56], [2.37, 1.64, 7.29], [0.79, 1.64, 8.28], [2.37, 16.46, 9.04], [0.79, 1.65, 10.85], [2.37, 3.29, 11.61], [0.79, 0.0, 12.63], [2.37, 1.65, 13.4], [0.78, 0.0, 15.27], [2.35, 1.68, 16.03], [0.76, 1.69, 16.94], [2.42, 3.39, 17.78], [0.79, 3.29, 6.56], [2.37, 4.93, 7.29], [0.79, 4.94, 8.28], [2.37, 3.29, 9.04], [0.79, 4.94, 10.85], [2.37, 6.58, 11.61], [0.79, 3.29, 12.63], [2.38, 4.94, 13.38], [0.79, 3.31, 15.22], [2.39, 4.98, 15.98], [0.82, 4.99, 16.92], [2.4, 6.63, 17.76], [0.79, 6.58, 6.56], [2.37, 8.23, 7.29], [0.79, 8.23, 8.28], [2.37, 6.58, 9.04], [0.79, 8.23, 10.85], [2.37, 9.88, 11.61], [0.79, 6.58, 12.63], [2.38, 8.23, 13.37], [0.8, 6.6, 15.18], [2.38, 8.23, 15.97], [0.79, 8.23, 16.91], [2.36, 9.84, 17.76], [0.79, 9.88, 6.56], [2.37, 11.52, 7.29], [0.79, 11.52, 8.28], [2.37, 9.87, 9.04], [0.79, 11.52, 10.85], [2.37, 13.17, 11.61], [0.79, 9.88, 12.63], [2.38, 11.52, 13.38], [0.8, 9.86, 15.18], [2.39, 11.48, 15.98], [0.82, 11.47, 16.91], [2.45, 13.08, 17.77], [0.79, 13.17, 6.56], [2.37, 14.81, 7.29], [0.79, 14.81, 8.28], [2.37, 13.17, 9.04], [0.79, 14.82, 10.85], [2.37, 16.46, 11.61], [0.79, 13.17, 12.63], [2.37, 14.82, 13.4], [0.79, 13.15, 15.22], [2.36, 14.78, 16.02], [0.77, 14.77, 16.94], [2.23, 16.45, 17.82], [0.04, 1.81, 36.64], [0.03, 16.43, 34.49], [1.61, 0.89, 33.3], [0.03, 1.8, 32.01], [0.03, 16.44, 30.73], [1.62, 0.89, 29.53], [0.03, 1.81, 27.34], [1.61, 0.89, 25.16], [0.03, 16.44, 24.02], [0.06, 1.82, 22.76], [1.66, 0.87, 21.52], [0.07, 16.43, 20.36], [1.62, 15.52, 36.64], [1.61, 13.69, 34.49], [0.03, 14.61, 33.3], [1.62, 15.52, 32.01], [1.62, 13.69, 30.73], [0.03, 14.61, 29.53], [1.61, 15.52, 27.34], [0.03, 14.61, 25.16], [1.62, 13.67, 24.0], [1.6, 15.51, 22.77], [0.0, 14.61, 21.48], [1.58, 13.77, 20.26], [0.04, 12.78, 36.64], [0.03, 10.95, 34.49], [1.61, 11.86, 33.3], [0.03, 12.78, 32.01], [0.03, 10.95, 30.73], [1.62, 11.86, 29.53], [0.03, 12.78, 27.34], [1.61, 11.87, 25.16], [0.03, 10.93, 23.96], [0.04, 12.75, 22.7], [1.65, 11.89, 21.37], [0.11, 11.04, 20.11], [1.62, 10.04, 36.64], [1.61, 8.2, 34.49], [0.03, 9.12, 33.3], [1.62, 10.03, 32.01], [1.62, 8.2, 30.73], [0.03, 9.12, 29.53], [1.61, 10.04, 27.34], [0.03, 9.12, 25.16], [1.62, 8.2, 23.94], [1.62, 10.02, 22.63], [3.16, 9.15, 21.31], [1.51, 8.21, 20.06], [0.04, 7.29, 36.64], [0.03, 5.46, 34.49], [1.61, 6.38, 33.3], [0.03, 7.29, 32.01], [0.03, 5.46, 30.73], [1.62, 6.38, 29.53], [0.03, 7.29, 27.34], [1.61, 6.38, 25.16], [0.03, 5.48, 23.96], [0.03, 7.3, 22.61], [1.64, 6.37, 21.33], [0.11, 5.38, 20.13], [1.62, 4.55, 36.64], [1.61, 2.72, 34.49], [0.03, 3.63, 33.3], [1.62, 4.55, 32.01], [1.62, 2.72, 30.73], [0.03, 3.63, 29.53], [1.61, 4.55, 27.34], [0.03, 3.64, 25.16], [1.63, 2.74, 24.0], [1.6, 4.57, 22.68], [3.16, 3.61, 21.43], [1.58, 2.63, 20.29]], "relaxed_positions_A": [[0.79, 16.46, 6.56], [2.37, 1.64, 7.29], [0.79, 1.64, 8.28], [2.37, 16.46, 9.04], [0.79, 1.65, 10.85], [2.37, 3.29, 11.61], [0.79, 0.0, 12.63], [2.37, 1.65, 13.39], [0.78, -0.0, 15.28], [2.36, 1.67, 16.07], [0.76, 1.68, 16.98], [2.41, 3.39, 17.82], [0.79, 3.29, 6.56], [2.37, 4.93, 7.29], [0.79, 4.94, 8.28], [2.37, 3.29, 9.04], [0.79, 4.94, 10.85], [2.37, 6.58, 11.61], [0.79, 3.29, 12.63], [2.37, 4.94, 13.38], [0.79, 3.31, 15.25], [2.39, 4.98, 16.01], [0.83, 5.0, 16.95], [2.4, 6.65, 17.78], [0.79, 6.58, 6.56], [2.37, 8.23, 7.29], [0.79, 8.23, 8.28], [2.37, 6.58, 9.04], [0.79, 8.23, 10.85], [2.37, 9.88, 11.61], [0.79, 6.58, 12.63], [2.38, 8.23, 13.36], [0.8, 6.59, 15.21], [2.38, 8.23, 15.97], [0.78, 8.24, 16.91], [2.37, 9.84, 17.78], [0.79, 9.88, 6.56], [2.37, 11.52, 7.29], [0.79, 11.52, 8.28], [2.37, 9.87, 9.04], [0.79, 11.52, 10.85], [2.37, 13.17, 11.61], [0.79, 9.88, 12.63], [2.37, 11.52, 13.37], [0.8, 9.87, 15.2], [2.39, 11.48, 15.99], [0.82, 11.47, 16.93], [2.43, 13.06, 17.81], [0.79, 13.17, 6.56], [2.37, 14.81, 7.29], [0.79, 14.81, 8.28], [2.37, 13.17, 9.04], [0.79, 14.82, 10.85], [2.37, 16.46, 11.61], [0.79, 13.17, 12.63], [2.37, 14.81, 13.38], [0.79, 13.15, 15.24], [2.36, 14.78, 16.05], [0.77, 14.77, 16.97], [2.23, 16.44, 17.85], [0.05, 1.82, 36.71], [0.04, 16.45, 34.56], [1.63, 0.9, 33.37], [0.04, 1.82, 32.08], [0.04, 16.45, 30.79], [1.63, 0.9, 29.6], [0.04, 1.82, 27.41], [1.62, 0.91, 25.23], [0.04, 16.44, 24.06], [0.05, 1.82, 22.78], [1.64, 0.88, 21.53], [0.06, 16.43, 20.37], [1.63, 15.54, 36.71], [1.63, 13.71, 34.56], [0.04, 14.62, 33.37], [1.63, 15.54, 32.08], [1.63, 13.71, 30.79], [0.04, 14.62, 29.6], [1.62, 15.54, 27.41], [0.04, 14.62, 25.23], [1.63, 13.68, 24.04], [1.62, 15.52, 22.79], [0.01, 14.62, 21.48], [1.57, 13.74, 20.29], [0.05, 12.79, 36.71], [0.04, 10.96, 34.56], [1.63, 11.88, 33.37], [0.04, 12.79, 32.08], [0.04, 10.96, 30.79], [1.63, 11.88, 29.6], [0.04, 12.79, 27.41], [1.62, 11.88, 25.23], [0.04, 10.94, 24.01], [0.04, 12.76, 22.73], [1.66, 11.89, 21.4], [0.12, 10.99, 20.14], [1.63, 10.05, 36.71], [1.63, 8.22, 34.56], [0.04, 9.13, 33.37], [1.63, 10.05, 32.08], [1.63, 8.22, 30.79], [0.04, 9.13, 29.6], [1.62, 10.05, 27.41], [0.04, 9.14, 25.23], [1.62, 8.21, 23.98], [1.63, 10.02, 22.68], [3.17, 9.13, 21.35], [1.53, 8.18, 20.09], [0.05, 7.31, 36.71], [0.04, 5.48, 34.56], [1.63, 6.39, 33.37], [0.04, 7.3, 32.08], [0.04, 5.48, 30.79], [1.63, 6.39, 29.6], [0.04, 7.31, 27.41], [1.62, 6.39, 25.23], [0.04, 5.48, 24.0], [0.03, 7.29, 22.66], [1.66, 6.36, 21.37], [0.14, 5.37, 20.13], [1.63, 4.56, 36.71], [1.63, 2.73, 34.56], [0.04, 3.65, 33.37], [1.63, 4.56, 32.08], [1.63, 2.73, 30.79], [0.04, 3.65, 29.6], [1.62, 4.56, 27.41], [0.04, 3.65, 25.23], [1.63, 2.74, 24.04], [1.63, 4.56, 22.7], [3.19, 3.61, 21.45], [1.59, 2.64, 20.3]], "largest_force_eV_per_A": 0.033}, "run_times": ["structure search with the learned potential PET-MAD and D3 (132 atoms): 152 s on 16 vCPUs (AMD EPYC).", "r²SCAN+rVV10 relaxation of a slab in our DFT code, 5 runs (60 to 132 atoms): 45 to 1,282 s each on 16 vCPUs (AMD EPYC, Intel Xeon).", "r²SCAN+rVV10 single point of a slab in our DFT code, 5 runs (60 to 132 atoms): 32 to 363 s each on 16 vCPUs (Intel Xeon)."]}